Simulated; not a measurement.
{"formula": "TlAsBr3", "space_group": "C2/m", "property": "spin–orbit splittings at the band edges", "method": {"name": "r²SCAN with spin–orbit coupling", "program": "dft", "known_error": "In our tests on 11 semiconductors with no atom heavier than tellurium, r²SCAN's split-off energies were typically 5% under the measured ones (in Carrier and Wei, arXiv:cond-mat/0403409), while its gaps are usually too narrow, and its spin splittings have had only one test against measurement (Sakano et al., arXiv:1205.3005)."}, "notes": ["The bands, and so the gap, were made self-consistent with spin–orbit coupling, with no atom moved.", "The crystal has an inversion, which with time reversal keeps every level twofold, so no band's spins are split.", "Coordinates of k are in the reciprocal axes of the conventional cell.", "The remaining notes are on the crystal's structure and ground state.", "Without spin–orbit coupling, the gap in r²SCAN+rVV10 of a halide of Tl or Pb is typically about 10% too narrow."], "values": {"r²SCAN_gap_without_the_coupling_eV": 2.23, "r²SCAN_gap_with_the_coupling_eV": 2.14, "valence_top_at": "near k = (0, 0.88, 0)", "conduction_bottom_at": "near k = (0, 0.65, 0.5)", "valence_spin_splitting_meV": 0, "valence_spin_splitting_coefficient_α_eV_Å": 0, "conduction_spin_splitting_meV": 0, "conduction_spin_splitting_coefficient_α_eV_Å": 0}, "structure": {"cell": {"a": 8.098, "b": 9.027, "c": 10.228, "beta": 103.32}, "sites": [["Tl", "4g", 0, 0.2279, 0], ["As", "4i", 0.4283, 0, 0.5947], ["Br", "4i", 0.2655, 0, 0.8897], ["Br", "8j", 0.097, 0.2978, 0.6966]], "relaxed_in": "r²SCAN+rVV10", "starting_structure": "a calculated one from the Alexandria database"}, "ground_state": {"method": "r²SCAN+rVV10", "program": "dft", "energy_above_hull_meV_per_atom": 74, "magnetic_order": "none"}, "notes_on_the_results": {"notes": ["Without the coupling, neither edge is a threefold level that lies clear of the other bands, so no split-off energy is given."]}, "run_times": {"this_property": ["r²SCAN single point, 2 runs (10 atoms): 8 s (30 k-points) and 19 s (120 k-points) on 4 vCPUs (Intel Xeon).", "r²SCAN single point with band energies (10 atoms, 30 k-points, bands at 73 k-points): 25 s on 16 vCPUs (Intel Xeon).", "r²SCAN single point with band energies, 3 runs (10 atoms, 30 k-points): from 10 s (bands at 6 k-points) to 17 s (bands at 23 k-points) on 4 vCPUs (Intel Xeon), summing to 43 s.", "r²SCAN+SOC single point with band energies (10 atoms, 30 k-points, with a search for the band edges over many further k-points): 30 s on 16 vCPUs (Intel Xeon).", "Together these used 19 vCPU-minutes."]}}